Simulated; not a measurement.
{"formula": "Cs2KNaS2", "space_group": "Ibam", "property": "band gap", "method": {"name": "HSE06, without phonons or spin–orbit coupling, but for the values that name the coupling", "program": "dft", "known_error": "In our tests on 150 semiconductors to which it gave 1 to 4 eV, HSE06 missed the measured gap by 0.3 eV on average, and was up to about 1 eV too narrow in ionic ones."}, "notes": ["HSE06's band edges were sought on its k-mesh, at points where the ground state's bands lie at or near their edges, and where its own levels pointed to a narrower gap. So a place that symmetry doesn't fix is usually taken from those bands, and is only rough.", "Coordinates of k are in the reciprocal axes of the conventional cell."], "values": {"band_gap_eV": 3.52, "gap_type": "indirect, but nearly direct", "valence_top_at": "near k = (0.32, 1, 0)", "conduction_bottom_at": "Γ", "least_direct_gap_eV": 3.55, "least_direct_gap_at": "Γ", "band_gap_with_spin_orbit_eV": 3.5}, "structure": {"cell": {"a": 7.077, "b": 15.811, "c": 6.926}, "sites": [["Cs", "8j", 0.2444, 0.3221, 0], ["K", "4a", 0, 0, 0.25], ["Na", "4b", 0.5, 0, 0.25], ["S", "8j", 0.224, 0.6036, 0]], "relaxed_in": "r²SCAN+rVV10", "starting_structure": "a calculated one from the Alexandria database"}, "ground_state": {"method": "r²SCAN+rVV10", "program": "dft", "energy_above_hull_meV_per_atom": 21, "band_gap_eV": 3.04, "magnetic_order": "none"}, "notes_on_the_results": {"notes": ["The gap with spin–orbit coupling is HSE06's, less the 0.02 eV that the coupling takes from the gap in r²SCAN on this structure."]}, "run_times": {"this_property": ["HSE06 single point with band energies (12 atoms, 16 k-points, bands at 4 k-points): 15 s on 16 vCPUs (Intel Xeon).", "r²SCAN single point, 2 runs (12 atoms): 10 s (32 k-points) and 16 s (120 k-points) on 4 vCPUs (Intel Xeon).", "r²SCAN single point with band energies (12 atoms, 32 k-points, bands at 61 k-points): 10 s on 16 vCPUs (Intel Xeon).", "r²SCAN single point with band energies (12 atoms, 32 k-points, bands at 24 k-points): 16 s on 4 vCPUs (Intel Xeon).", "r²SCAN+SOC single point with band energies (12 atoms, 32 k-points, with a search for the band edges over many further k-points): 29 s on 16 vCPUs (Intel Xeon).", "Together these used 17 vCPU-minutes.", "Of these, the runs added for a study of the band edges with spin–orbit coupling (methods run: r²SCAN, r²SCAN+SOC) used 13 vCPU-minutes.", "A calculation may also rest on runs that weren't added for it."]}}